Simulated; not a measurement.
{"formula": "Li8Mn2Pa2O11", "space_group": "P1", "property": "band gap and magnetic moments under pressure", "method": {"name": "r²SCAN+U (U = 1.7 eV on Mn), from cells of slightly less and more volume with the shape and atoms relaxed, at 0 K", "program": "dft", "known_error": "In our tests of r²SCAN on nine mostly stiff crystals without moments, the gap's dE/d ln V was on average 1.0 eV from the measured one and its dE/dP 7 meV per GPa, though a soft crystal's error per GPa can be many times that, and those tests say nothing of a magnet's slopes."}, "notes": ["The slopes leave out spin–orbit coupling, which can change them.", "The remaining notes are on the crystal's structure and ground state.", "Few compounds of Pa have been made, so a missing competing phase is likelier than usual.", "In our tests on oxides of divalent Mn or Ni, the gap in r²SCAN with a U was mostly too narrow, by up to 1.8 eV.", "r²SCAN+U can choose the wrong magnetic order, or give one to a crystal that really has none."], "caution": "Some of these results are doubtful; see the notes after them.", "structure": {"cell": {"a": 5.168, "b": 5.59, "c": 9.254, "alpha": 94.81, "beta": 104.02, "gamma": 97.01}, "sites": [["Li", "1a", 0, 0, 0], ["Li", "1a", -0.0286, 0.4544, 0.5284], ["Li", "1a", 0.4223, 0.6643, 0.4683], ["Li", "1a", 0.4808, 0.8353, 0.046], ["Li", "1a", 0.4813, 0.2487, 0.9118], ["Li", "1a", 0.4943, 0.1492, 0.2744], ["Li", "1a", 0.4879, 0.6653, 0.7848], ["Li", "1a", 0.5166, 0.2915, 0.5939], ["Mn", "1a", -0.0171, 0.4914, 0.8334], ["Mn", "1a", 0.0092, 0.0309, 0.3265], ["Pa", "1a", 0.0055, 0.504, 0.1722], ["Pa", "1a", 0.9715, 0.974, 0.6577], ["O", "1a", 0.0892, 0.7693, 0.4668], ["O", "1a", 0.2059, 0.3531, 0.0284], ["O", "1a", 0.2227, 0.8511, 0.8544], ["O", "1a", 0.2232, 0.3369, 0.698], ["O", "1a", 0.2425, 0.8495, 0.1901], ["O", "1a", 0.2642, 0.3555, 0.3544], ["O", "1a", 0.7089, 0.6242, 0.6374], ["O", "1a", 0.7478, 0.1316, 0.467], ["O", "1a", 0.7337, 0.133, 0.7834], ["O", "1a", 0.7359, 0.6156, 0.9822], ["O", "1a", 0.7551, 0.1463, 0.1417]], "relaxed_in": "r²SCAN+U (U = 1.7 eV on Mn)", "starting_structure": "a calculated one from the Open Quantum Materials Database"}, "values": {"gap_slope_with_pressure_meV_per_GPa": -12.2, "gap_slope_with_log_volume_eV": 0.86, "least_direct_gap_slope_with_log_volume_eV": 0.58, "log_moment_slope_with_log_volume": 0.03, "hydrostatic_bulk_modulus_GPa": 70.7}, "ground_state": {"method": "r²SCAN+U", "program": "dft", "energy_above_hull_meV_per_atom": 68, "band_gap_eV": 1.76, "band_gap_with_spin_orbit_eV": 1.72, "magnetic_order": "ferrimagnetic"}, "notes_on_the_results": {"notes": ["With 2% less and more volume (steps of 0.02 in ln V), and the shape and atoms relaxed, in the same magnetic order, the pressure changes by +1.48 and −1.35 GPa, which is a bulk modulus of 70.7 GPa. Each 1% of volume changes a by 0.40%, b by 0.15% and c by 0.41%, and the angles too.", "The r²SCAN+U gap changes by −16 meV when squeezed and by +18 meV when stretched, so dE/d ln V is 0.86 eV and dE/dP is −12.2 meV per GPa.", "The least direct gap changes by −10 meV when squeezed and by +14 meV when stretched, so its dE/d ln V is 0.58 eV and its dE/dP is −8.2 meV per GPa.", "The integral of the spin density's size, which is 0.43 μB per atom, changes by −0.05% when squeezed and by +0.05% when stretched, so d ln m/d ln V is 0.03.", "A slope of under 1 eV in the volume is within the method's error, so even its sign is unsure."]}, "run_times": {"this_property": ["r²SCAN+U relaxation in a fixed cell, 11 runs (23 atoms, 140 k-points, spin-polarised): from 4.5 min (4 steps) to 23 min (12 steps) on 16 vCPUs, summing to 2.2 h.", "r²SCAN+U single point with band energies, 3 runs (23 atoms, 140 k-points, spin-polarised): from 2.0 min (bands at 74 k-points) to 2.2 min (bands at 66 k-points) on 16 vCPUs (Intel Xeon), summing to 6.3 min.", "Together these used 36 vCPU-hours."]}}